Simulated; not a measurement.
{"formula": "La4Bi2TeSe", "space_group": "P2/m", "property": "relaxed structure and formation energy", "method": {"name": "r²SCAN+rVV10", "program": "dft"}, "notes": ["A learned potential took the relaxation's first steps, and DFT finished it. No distortion of lower symmetry was looked for, except any that an order of spins or orbitals brings, so the crystal may be unstable against one.", "The values with spin–orbit coupling rest on a further run, with no atom moved. All the others leave it out.", "The hull is built from a list of measured and predicted phases of these elements, in the same method. Most of those were relaxed by a learned potential and then loosely by DFT, which in a few left the potential's cell as it was.", "Without spin–orbit coupling, which lowers free atoms of Tl, Pb, Bi and Po, the cohesive energy is too high.", "The states at the Fermi level are averaged over about 0.1 eV.", "A label such as La1 counts that element's sites, in the structure's order.", "Our list of phases has no other structure of this formula, so none was compared."], "values": {"formation_energy_eV_per_atom": -1.67, "energy_above_hull_meV_per_atom": 31, "cohesive_energy_eV_per_atom": 5.07, "band_gap_eV": 0.0, "states_at_fermi_level_per_eV_per_atom": 0.45, "unenhanced_sommerfeld_coefficient_mJ_per_K2_per_mol_of_atoms": 1.06, "density_g_per_cm3": 7.28, "volume_Å3_per_atom": 33.63, "magnetic_order": "none", "formation_energy_with_spin_orbit_eV_per_atom": -1.661, "band_gap_with_spin_orbit_eV": 0.0, "states_at_fermi_level_with_spin_orbit_per_eV_per_atom": 0.46, "dimensions_of_bonding": 3, "is_polar": false, "nearest_neighbours_Å": {"La–Se": 3.15, "La–Bi": 3.22, "La–Te": 3.23}, "neighbours": {"La1": "1 Se at 3.15 Å, 3 Bi (2 at 3.23 and 1 at 3.30 Å) and 2 Te at 3.23 Å", "La2": "2 Se at 3.16 Å, 3 Bi (1 at 3.22 and 2 at 3.30 Å) and 1 Te at 3.23 Å", "Bi1": "6 La at 3.30 Å [octahedron]", "Bi2": "6 La (2 at 3.22 and 4 at 3.23 Å) [octahedron]", "Te": "6 La at 3.23 Å [TeLa₆ octahedron]", "Se": "6 La (2 at 3.15 and 4 at 3.16 Å) [SeLa₆ octahedron]"}, "lowest_mixture_of_other_formulas": [{"formula": "La3Bi2Te", "space_group": "Immm", "share_of_atoms": 0.75, "formation_energy_eV_per_atom": -1.51, "structure_is_from": "OQMD"}, {"formula": "LaSe", "space_group": "Fm-3m", "share_of_atoms": 0.25, "formation_energy_eV_per_atom": -2.274, "structure_is_from": "the Materials Project"}], "energy_above_that_mixture_meV_per_atom": 31}, "structure": {"cell": {"a": 7.861, "b": 4.578, "c": 7.936, "beta": 109.59}, "sites": [["La", "2m", 0.2552, 0, 0.7437], ["La", "2n", 0.2601, 0.5, 0.2608], ["Bi", "1a", 0, 0, 0], ["Bi", "1f", 0, 0.5, 0.5], ["Te", "1e", 0.5, 0.5, 0], ["Se", "1g", 0.5, 0, 0.5]], "relaxed_in": "r²SCAN+rVV10", "before_relaxation": {"source": "a calculated one from the Alexandria database", "space_group": "P2/m", "cell": {"a": 7.901, "b": 4.596, "c": 7.96, "beta": 109.63}, "sites": [["La", "2m", 0.2567, 0, 0.7443], ["La", "2n", 0.2617, 0.5, 0.2616], ["Bi", "1a", 0, 0, 0], ["Bi", "1f", 0, 0.5, 0.5], ["Te", "1e", 0.5, 0.5, 0], ["Se", "1g", 0.5, 0, 0.5]]}}, "notes_on_the_results": {"notes": ["Through its 2 Te and 1 Se, La1 shares edges with 3 La, and corners with 9 La (La–Se/Te–La 90 to 180°). Through its 1 Te and 2 Se, La2 shares edges with 3 La, and corners with 9 La (La–Se/Te–La 90 to 180°). That count leaves out Bi.", "The formation energy is relative to double hcp La, rhombohedral Bi, trigonal Te and trigonal Se.", "No lower state came from starting with parallel spins."], "on_the_method": {"known_error": "On compounds with a large volume per atom in our tests, it missed measured formation enthalpies by 0.06 eV per atom and volumes by 1.7% on average. Its competing phases and elements may have used any of our builds. Put on one zero, their energies agreed within 0.13 meV per atom in nine of ten, but about one magnetic run in fifty ended in another state."}}, "run_times": {"relaxation_and_ground_state": ["The learned potential PET-MAD, first guess at the structure, which DFT may not use (8 atoms): 13 s on 4 vCPUs (AMD EPYC).", "r²SCAN+rVV10 single point, 2 runs (8 atoms): 14 s (120 k-points, light settings) and 19 s (32 k-points, spin-polarised) on 4 vCPUs (AMD EPYC).", "r²SCAN+rVV10 single point, 3 runs (8 atoms): from 8 s (120 k-points, spin-polarised, light settings) to 12 s (336 k-points) on 16 vCPUs (AMD EPYC), summing to 29 s.", "r²SCAN+rVV10 relaxation (8 atoms, 128 k-points, 4 steps): 13 s on 16 vCPUs (AMD EPYC).", "r²SCAN+rVV10 single point with band energies (8 atoms, 168 k-points, bands at 264 k-points): 16 s on 16 vCPUs (AMD EPYC).", "r²SCAN+rVV10 single point with density of states (8 atoms, 80 k-points, 640-point k-mesh for the density of states): 16 s on 16 vCPUs (AMD EPYC).", "r²SCAN+rVV10+SOC single point with density of states (8 atoms, 80 k-points, 640-point k-mesh for the density of states): 53 s on 16 vCPUs (AMD EPYC).", "Together these used 37 vCPU-minutes."]}}